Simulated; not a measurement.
{"formula": "VW2Ru5B2", "space_group": "P4/mbm", "property": "relaxed structure and formation energy", "method": {"name": "r²SCAN", "program": "dft", "known_error": "On magnetic metals in our tests, it missed measured formation enthalpies by 0.08 eV per atom and volumes by 2% on average. Its competing phases and elements may have used any of our builds. Put on one zero, their energies agreed within 0.13 meV per atom in nine of ten, but about one magnetic run in fifty ended in another state."}, "notes": ["A learned potential took the relaxation's first steps, and DFT finished it. No distortion of lower symmetry was looked for, except any that an order of spins or orbitals brings, so the crystal may be unstable against one.", "The values with spin–orbit coupling rest on a further run, with no atom moved and the spins started along c. All the others leave it out.", "The hull is built from a list of measured and predicted phases of these elements, in the same method. Most of those were relaxed by a learned potential and then loosely by DFT, which in a few left the potential's cell as it was.", "In our tests the cohesive energies of 22 transition metals missed by 0.4 eV per atom on average, and a compound carries its elements' errors in proportion.", "The states at the Fermi level are averaged over about 0.1 eV.", "A label such as Ru1 counts that element's sites, in the structure's order.", "Our list of phases has no other structure of this formula, so none was compared.", "r²SCAN can give a metal moments that are too large, or that the real one lacks, and can choose the wrong order."], "caution": "Some of these results are doubtful; see the notes after them.", "structure": {"cell": {"a": 9.297, "c": 2.872}, "sites": [["V", "2a", 0, 0, 0], ["W", "4g", 0.1787, 0.6787, 0], ["Ru", "2c", 0, 0.5, 0.5], ["Ru", "8j", 0.0695, 0.2154, 0.5], ["B", "4g", 0.3759, 0.8759, 0]], "relaxed_in": "r²SCAN", "before_relaxation": {"source": "a calculated one from the Alexandria database", "space_group": "P4/mbm", "cell": {"a": 9.364, "c": 2.893}, "sites": [["V", "2a", 0, 0, 0], ["W", "4g", 0.1791, 0.6791, 0], ["Ru", "2c", 0, 0.5, 0.5], ["Ru", "8j", 0.0685, 0.2139, 0.5], ["B", "4g", 0.3756, 0.8756, 0]]}}, "values": {"formation_energy_eV_per_atom": -0.267, "energy_above_hull_meV_per_atom": 41, "cohesive_energy_eV_per_atom": 6.71, "band_gap_eV": 0.0, "states_at_fermi_level_per_eV_per_atom": 0.38, "unenhanced_sommerfeld_coefficient_mJ_per_K2_per_mol_of_atoms": 0.89, "density_g_per_cm3": 12.65, "volume_Å3_per_atom": 12.41, "magnetic_order": "antiferromagnetic", "kind_of_order_is_decided_in_this_method": false, "net_moment_μB_per_formula_unit": 0.0, "formation_energy_with_spin_orbit_eV_per_atom": -0.26, "band_gap_with_spin_orbit_eV": 0.0, "states_at_fermi_level_with_spin_orbit_per_eV_per_atom": 0.38, "dimensions_of_bonding": 3, "is_polar": false, "nearest_neighbours_Å": {"Ru–B": 2.13, "V–Ru": 2.55, "W–B": 2.59}, "neighbours": {"V": "8 Ru at 2.55 Å, 2 V at 2.87 Å and 4 W at 3.42 Å", "W": "3 B (1 at 2.59 and 2 at 2.86 Å), 10 Ru (2 at 2.75, 4 at 2.77 and 4 at 2.89 Å), 2 W at 2.87 Å and 2 V at 3.42 Å", "Ru1": "4 B at 2.17 Å, 6 Ru (4 at 2.72 and 2 at 2.87 Å) and 4 W at 2.75 Å", "Ru2": "2 B at 2.13 Å (85° apart), 2 V at 2.55 Å, 6 Ru at 2.72 to 2.98 Å and 4 W (2 at 2.77 and 2 at 2.89 Å)", "B": "6 Ru (4 at 2.13 and 2 at 2.17 Å) and 3 W (1 at 2.59 and 2 at 2.86 Å)"}, "lowest_mixture_of_other_formulas": [{"formula": "W3Ru13", "space_group": "P-6m2", "share_of_atoms": 0.6, "formation_energy_eV_per_atom": -0.052, "structure_is_from": "our own calculations"}, {"formula": "VWB2", "space_group": "Amm2", "share_of_atoms": 0.275, "formation_energy_eV_per_atom": -0.699, "structure_is_by_analogy": true}, {"formula": "V5W3B8", "space_group": "Amm2", "share_of_atoms": 0.1, "formation_energy_eV_per_atom": -0.761, "structure_is_from": "our own calculations"}, {"formula": "RuB", "space_group": "P-6m2", "share_of_atoms": 0.025, "formation_energy_eV_per_atom": -0.356, "structure_is_by_analogy": true}], "energy_above_that_mixture_meV_per_atom": 41}, "notes_on_the_results": {"notes": ["The formation energy is relative to bcc V, bcc W, hcp Ru and α-rhombohedral B.", "The magnetic order is undecided, since the lowest states are too close to rank with confidence.", "In its magnetic order, a distortion shifts atoms by up to 0.03 Å, which is averaged out in the structure that is given."]}, "run_times": {"relaxation_and_ground_state": ["The learned potential PET-OMat, first guess at the structure, which DFT may not use (20 atoms): 9 s on 4 vCPUs (AMD EPYC).", "r²SCAN single point, 2 runs (20 atoms): 24 s (162 k-points, light settings) and 42 s (40 k-points, spin-polarised) on 4 vCPUs (Intel Xeon).", "r²SCAN single point, 17 runs (spin-polarised): from 11 s (20 atoms, 162 k-points, light settings) to 3.9 min (80 atoms, 96 k-points) on 16 vCPUs (Intel Xeon), summing to 25 min.", "r²SCAN relaxation, 4 runs (spin-polarised): from 29 s (20 atoms, 144 k-points, 4 steps) to 9.0 min (80 atoms, 36 k-points, 7 steps) on 16 vCPUs (Intel Xeon), summing to 21 min.", "r²SCAN single point, 3 runs (40 atoms, spin-polarised, light settings): from 98 s (90 k-points) to 5.4 min (162 k-points) on 16 vCPUs (Intel Xeon), summing to 8.8 min.", "r²SCAN single point with band energies (80 atoms, 96 k-points, bands at 46 k-points, spin-polarised): 7.2 min on 16 vCPUs (Intel Xeon).", "r²SCAN single point with density of states (80 atoms, 32 k-points, 256-point k-mesh for the density of states, spin-polarised): 3.8 min on 16 vCPUs (Intel Xeon).", "r²SCAN+SOC single point with density of states (80 atoms, 32 k-points, 256-point k-mesh for the density of states): 21 min on 16 vCPUs (Intel Xeon).", "Together these used 23 vCPU-hours."]}}